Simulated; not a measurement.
{"formula": "CeSb2", "space_group": "Cmce", "property": "surface energy and work function", "of": {"face": "(1 1 0)", "termination": "CeSb2, with CeSb2 at 1.05 Å beneath it as cut"}, "method": {"name": "r²SCAN+rVV10 on a slab", "program": "dft", "known_error": "In our r²SCAN tests on four faces of Fe and Ni, work functions were 0.25 to 1.0 eV too low, and Fe's mean surface energy matched measurement; other magnets' are untested."}, "notes": ["The slab was started in the crystal's magnetic order, and no other was tried at the face.", "Its f electrons can settle in other orbitals than the crystal's, which isn't checked directly. In our tests that moved a metal's surface energy by about 0.1 J/m², and made an oxide's far too high.", "The surface stress is rough: in our test on one face of a metal, it went from 0.8 to 1.9 N/m with the mesh and the thickness.", "The moments are sizes, for each element's outermost atoms, however deep those lie. Each is within a sphere whose radius is about 0.4 of its atom's shortest bond, so a change in that bond at the face changes the value by that alone.", "The cut breaks 15.0 Ce–Sb (3.17 to 3.40 Å) and 6.3 Sb–Sb (2.84 to 3.14 Å) bonds per nm², for the two new faces together.", "The slab is bare and stoichiometric. A learned potential (PET-OMat) chose its cut and starting positions, from which r²SCAN+rVV10 relaxed it, with its middle held. A reconstruction may have been missed, and no other thickness was tried.", "The values leave out spin–orbit coupling.", "The remaining notes are on the crystal's structure and ground state.", "r²SCAN leaves the 4f electron of trivalent Ce at the Fermi level, which can make an insulator a metal. A partly filled 4f shell has several states in r²SCAN, and a calculation can end in one that is up to 0.1 eV per atom above the lowest.", "r²SCAN+rVV10 can give a metal moments that are too large, or that the real one lacks, and can choose the wrong order."], "caution": "Some of these results are doubtful; see the notes after them.", "values": {"surface_energy_J_per_m2": 0.94, "work_function_eV": 3.74, "tensile_surface_stress_averaged_over_directions_N_per_m": 0.5, "outer_atoms_move_out_from_slab_middle_A": {"Ce": -0.22, "Sb": {"least": -0.43, "greatest": -0.02}}, "moment_within_spheres_of_topmost_atoms_μB": {"Ce": 1.0}, "their_moment_within_spheres_in_the_crystal_μB": {"Ce": 0.88}}, "structure": {"cell": {"a": 6.28, "b": 6.157, "c": 18.177}, "sites": [["Ce", "8f", 0, 0.1376, 0.1103], ["Sb", "8e", 0.25, 0.3746, 0.25], ["Sb", "8f", 0, 0.133, 0.4362]], "relaxed_in": "r²SCAN+rVV10", "starting_structure": "a calculated one from the Materials Project", "slab": {"atoms": 48, "thickness_A": 17.6, "surface_cell": {"a": 4.4, "b": 18.18, "gamma": 90.0}}}, "ground_state": {"method": "r²SCAN+rVV10", "program": "dft", "energy_above_hull_meV_per_atom": 0, "magnetic_order": "ferromagnetic", "kind_of_order_is_decided_in_this_method": false}, "notes_on_the_results": {"notes": ["Those differ slightly, which adds to the error of any difference between the runs, and can by itself fail a check.", "Relaxing forms new Sb–Sb bonds of 2.90 Å in place of severed ones.", "It moves Sb atoms by up to 1.3 Å, so the values are of a face that has rearranged, and may no longer end as it was cut.", "Another cut of this face, which the learned potential puts about as low or lower, wasn't calculated to the end or failed a check.", "The remaining notes are on the crystal's structure and ground state.", "Only estimates put some other structures of this formula higher, so one may still be lower. They rest partly on a stored DFT result in the DFT code's r²SCAN, shifted by a fit to the scale of the DFT code's r²SCAN+rVV10, and partly on structures that a learned potential relaxed, and DFT didn't.", "The magnetic order is undecided, since the lowest states are too close to rank with confidence.", "A distortion to a lower symmetry shifts atoms by up to 0.01 Å, which is averaged out in the structure that is given."]}, "run_times": {"this_property": ["The learned potential PET-OMat, first guess at the structure, which DFT may not use (24 atoms): 9 s on 4 vCPUs (AMD EPYC).", "The learned potential PET-OMat, screening and relaxations of candidate slabs, 3 runs (at most 96 atoms): from 74 s (1 face) to 4.6 min (14 faces) on 16 vCPUs, summing to 7.8 min.", "r²SCAN+rVV10 relaxation in a fixed cell, 2 runs (spin-polarised, cell with vacuum): 3.8 min (24 atoms, 45 k-points, 5 steps) and 32 min (48 atoms, 18 k-points, 8 steps) on 16 vCPUs (AMD EPYC).", "r²SCAN+rVV10 relaxation in a fixed cell, 2 runs (72 atoms, 10 k-points, spin-polarised, cell with vacuum): 23 min (8 steps) and 31 min (13 steps) on 32 vCPUs (AMD EPYC).", "r²SCAN+rVV10 single point, with its SCF unconverged, 2 runs (24 atoms, spin-polarised): 68 min (91 k-points, cell with vacuum) and 96 min (312 k-points) on 16 vCPUs.", "r²SCAN+rVV10 single point, 2 runs (24 atoms, spin-polarised): 96 min (91 k-points, cell with vacuum) and 1.8 h (312 k-points) on 32 vCPUs.", "r²SCAN+rVV10 single point, 2 runs (spin-polarised): 5.2 min (24 atoms, 364 k-points) and 18 min (48 atoms, 39 k-points, cell with vacuum) on 16 vCPUs (AMD EPYC).", "r²SCAN+rVV10 single point, 3 runs (spin-polarised): from 4.0 min (24 atoms, 336 k-points) to 18 min (72 atoms, 21 k-points, cell with vacuum) on 32 vCPUs, summing to 34 min.", "r²SCAN+rVV10 relaxation in a fixed cell, with its SCF unconverged, 2 runs (48 atoms, 18 k-points, spin-polarised, cell with vacuum): 2.2 to 3.2 h each on 16 vCPUs (AMD EPYC).", "r²SCAN+rVV10 relaxation in a fixed cell, out of memory (48 atoms, 18 k-points, spin-polarised, cell with vacuum): 3 s on 32 vCPUs (AMD EPYC).", "Together these used 305 vCPU-hours.", "These runs were for 5 cuts of its faces together."]}}